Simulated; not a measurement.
{"formula": "Mg10Si3O14(OH)4", "space_group": "Pnn2", "property": "formation and cohesive energy", "units": {"formation energy": "eV per atom", "cohesive energy": "eV per atom"}, "notes": ["These energies are for 0 K, without zero-point motion, and without spin–orbit coupling unless their method names it.", "A method without structure_from relaxed the crystal itself. Its time sums all of its runs on this crystal, with any search of magnetic orders. A method with structure_from starts from that ground state, whose runs its time leaves out, and so does one with relaxed_again_from, which then relaxes the crystal by its own method. Runs on elements and free atoms, which many crystals share, are mostly left out too. Machines differ, so like runs' times can differ severalfold. K-points are counted before symmetry."], "calculated": {"the local density approximation": [{"method": "LDA", "program": "our DFT code", "notes": ["Its PAW files were made for PBE, and in tests two programs' LDA formation energies typically differed by 0.01 eV per atom, and by 0.02 in oxides."], "values": {"formation energy": -2.828}, "vCPU_hours": 0.66, "longest_run": "Our DFT code, LDA relaxation (70 atoms, 16 k-points, 7 steps): 35 s on 16 vCPUs (Intel Xeon)"}], "GGAs": [{"method": "BLYP", "program": "our DFT code", "values": {"formation energy": -2.573}, "vCPU_hours": 1.1, "longest_run": "Our DFT code, BLYP single point with band energies (70 atoms, 16 k-points, bands at 46 k-points): 79 s on 16 vCPUs (AMD EPYC)"}, {"method": "PBE", "program": "our DFT code", "values": {"formation energy": -2.459}, "vCPU_hours": 0.62, "longest_run": "Our DFT code, PBE relaxation (70 atoms, 12 k-points, 10 steps): 33 s on 16 vCPUs (AMD EPYC)"}, {"method": "PBEsol", "program": "our DFT code", "values": {"formation energy": -2.555}, "vCPU_hours": 0.79, "longest_run": "Our DFT code, PBEsol single point with band energies (70 atoms, 16 k-points, bands at 46 k-points): 39 s on 16 vCPUs (Intel Xeon)"}, {"method": "revPBE", "program": "our DFT code", "values": {"formation energy": -2.306}, "vCPU_hours": 0.79, "longest_run": "Our DFT code, revPBE single point (70 atoms, 16 k-points, spin-polarised): 43 s on 16 vCPUs (AMD EPYC)"}, {"method": "RPBE", "program": "our DFT code", "values": {"formation energy": -2.29}, "vCPU_hours": 0.68, "longest_run": "Our DFT code, RPBE single point (70 atoms, 16 k-points, spin-polarised): 25 s on 16 vCPUs (AMD EPYC)"}], "GGAs with dispersion forces": [{"method": "BEEF-vdW", "program": "VASP 6.6.1", "values": {"formation energy": -2.486}}, {"method": "optB86b-vdW", "program": "VASP 6.6.1", "values": {"formation energy": -2.638}}, {"method": "optB88-vdW", "program": "VASP 6.6.1", "values": {"formation energy": -2.716}}, {"method": "PBE+D3", "program": "our DFT code", "values": {"formation energy": -2.561}, "vCPU_hours": 0.92, "longest_run": "Our DFT code, PBE+D3 single point with band energies (70 atoms, 16 k-points, bands at 46 k-points): 62 s on 16 vCPUs (AMD EPYC)"}, {"method": "rev-vdW-DF2", "program": "VASP 6.6.1", "values": {"formation energy": -2.626}}, {"method": "revPBE+D3", "program": "our DFT code", "values": {"formation energy": -2.509}, "vCPU_hours": 0.8, "longest_run": "Our DFT code, revPBE+D3 relaxation (70 atoms, 16 k-points, 7 steps): 33 s on 16 vCPUs (AMD EPYC)"}, {"method": "rVV10", "program": "VASP 6.6.1", "values": {"formation energy": -2.64}}, {"method": "vdW-DF-cx", "program": "VASP 6.6.1", "values": {"formation energy": -2.588}}, {"method": "vdW-DF2", "program": "VASP 6.6.1", "values": {"formation energy": -2.724}}, {"method": "vdW-DF3-opt2", "program": "VASP 6.6.1", "values": {"formation energy": -2.66}}], "meta-GGAs": [{"method": "LAK", "program": "VASP 6.6.1", "values": {"formation energy": -2.703}}, {"method": "MS2", "program": "VASP 6.6.1", "values": {"formation energy": -2.549}}, {"method": "revTPSS", "program": "VASP 6.6.1", "notes": ["In our tests this functional took one or more elements, which it isn't run on, to energies that seem too low by over 0.1 eV per atom. A compound could do the same."], "values": {"formation energy": -2.513}}, {"method": "r²SCAN", "program": "our DFT code", "values": {"formation energy": -2.704, "cohesive energy": 5.32}, "vCPU_hours": 0.96, "longest_run": "Our DFT code, r²SCAN relaxation (70 atoms, 16 k-points, 7 steps): 45 s on 16 vCPUs (Intel Xeon)"}, {"method": "r²SCAN", "program": "VASP 6.6.1", "values": {"formation energy": -2.718, "cohesive energy": 5.32}}, {"method": "r²SCAN+D3", "program": "our DFT code", "values": {"formation energy": -2.755}, "vCPU_hours": 0.91, "longest_run": "Our DFT code, r²SCAN+D3 relaxation (70 atoms, 12 k-points, 10 steps): 75 s on 16 vCPUs (AMD EPYC)"}, {"method": "r²SCAN+D4", "program": "our DFT code", "values": {"formation energy": -2.75}, "vCPU_hours": 0.88, "longest_run": "Our DFT code, r²SCAN+D4 single point (70 atoms, 16 k-points, spin-polarised): 53 s on 16 vCPUs (Intel Xeon)"}, {"method": "r²SCAN+rVV10", "program": "our DFT code", "values": {"formation energy": -2.755, "cohesive energy": 5.42}, "vCPU_hours": 0.91, "longest_run": "Our DFT code, r²SCAN+rVV10 relaxation (70 atoms, 12 k-points, 10 steps): 46 s on 16 vCPUs (AMD EPYC)"}, {"method": "SCAN", "program": "VASP 6.6.1", "values": {"formation energy": -2.747}}], "hybrid functionals": [{"method": "B3LYP", "program": "our DFT code", "values": {"formation energy": -2.709}, "vCPU_hours": 1.6, "longest_run": "Our DFT code, B3LYP relaxation (70 atoms, 6 k-points, 5 steps): 55 s on 16 vCPUs (AMD EPYC)"}, {"method": "HSE06", "program": "our DFT code", "values": {"formation energy": -2.572}, "vCPU_hours": 1.7, "longest_run": "Our DFT code, HSE06 relaxation (70 atoms, 6 k-points, 4 steps): 56 s on 16 vCPUs (AMD EPYC)"}, {"method": "HSE06+D3", "program": "our DFT code", "values": {"formation energy": -2.673}, "vCPU_hours": 2.0, "longest_run": "Our DFT code, HSE06+D3 relaxation (70 atoms, 6 k-points, 6 steps): 1.9 min on 16 vCPUs (Intel Xeon)"}, {"method": "HSEsol", "program": "our DFT code", "values": {"formation energy": -2.662}, "vCPU_hours": 5.0, "longest_run": "Our DFT code, HSEsol relaxation (70 atoms, 6 k-points, 5 steps): 11 min on 16 vCPUs (Intel Xeon)"}, {"method": "PBE0", "program": "our DFT code", "values": {"formation energy": -2.582}, "vCPU_hours": 1.8, "longest_run": "Our DFT code, PBE0 relaxation (70 atoms, 6 k-points, 4 steps): 83 s on 16 vCPUs (AMD EPYC)"}, {"method": "r²SCAN0", "program": "our DFT code", "values": {"formation energy": -2.752}, "vCPU_hours": 1.8, "longest_run": "Our DFT code, r²SCAN0 relaxation (70 atoms, 6 k-points, 6 steps): 77 s on 16 vCPUs (AMD EPYC)"}, {"method": "r²SCANh", "program": "our DFT code", "values": {"formation energy": -2.724}, "vCPU_hours": 2.0, "longest_run": "Our DFT code, r²SCANh relaxation (70 atoms, 6 k-points, 5 steps): 73 s on 16 vCPUs (AMD EPYC)"}]}, "without_a_value": [{"methods": ["AM05 in VASP"], "why": "It ran, and gave no value of this that we count. Its report says: Elemental O couldn't be calculated in AM05, so there is no formation energy."}, {"methods": ["OFR2 in VASP"], "why": "Our set-up doesn't run it."}], "notes_on_the_results": {"notes": ["The starting structure is a published one from the Crystallography Open Database, whose coordinates are uncertain, with 70 atoms in the primitive cell."], "notes_on_several_methods": [{"methods": "all", "note": "Its relaxed structure has space group Pnnm."}]}}